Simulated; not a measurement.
{"formula": "ScPdZn4", "space_group": "F-43m", "property": "relaxed structure and formation energy", "method": {"name": "r²SCAN", "program": "dft", "known_error": "On alloys and other crystals with few anions or none in our tests, it missed measured formation enthalpies by 0.05 eV per atom and volumes by 1.5% on average. Its competing phases and elements may have used any of our builds. Put on one zero, their energies agreed within 0.13 meV per atom in nine of ten, but about one magnetic run in fifty ended in another state."}, "notes": ["A learned potential took the relaxation's first steps, and DFT finished it. No distortion of lower symmetry was looked for, except any that an order of spins or orbitals brings, so the crystal may be unstable against one.", "The hull is built from a list of measured and predicted phases of these elements, in the same method. Most of those were relaxed by a learned potential and then loosely by DFT, which in a few left the potential's cell as it was.", "In our tests the cohesive energies of 22 transition metals missed by 0.4 eV per atom on average, and a compound carries its elements' errors in proportion.", "The states at the Fermi level are averaged over about 0.1 eV.", "The formation energy is relative to hcp Sc (ferromagnetic in r²SCAN, unlike the real metal; the moments lower that metal by about 40 meV per Sc atom), fcc Pd (ferromagnetic in r²SCAN, unlike the real metal; the moments lower that metal by about 10 meV per Pd atom) and hcp Zn.", "Our list of phases has no other structure of this formula, so none was compared."], "caution": "Some of these results are doubtful; see the notes after them.", "structure": {"cell": {"a": 7.109}, "sites": [["Sc", "4a", 0, 0, 0], ["Pd", "4c", 0.25, 0.25, 0.25], ["Zn", "16e", 0.6246, 0.6246, 0.6246]], "relaxed_in": "r²SCAN", "before_relaxation": {"source": "a calculated one from the Alexandria database", "space_group": "F-43m", "cell": {"a": 7.193}, "sites": [["Sc", "4a", 0, 0, 0], ["Pd", "4c", 0.25, 0.25, 0.25], ["Zn", "16e", 0.6247, 0.6247, 0.6247]]}}, "values": {"formation_energy_eV_per_atom": -0.414, "energy_above_hull_meV_per_atom": 28, "cohesive_energy_eV_per_atom": 2.75, "band_gap_eV": 0.0, "states_at_fermi_level_per_eV_per_atom": 0.74, "unenhanced_sommerfeld_coefficient_mJ_per_K2_per_mol_of_atoms": 1.74, "density_g_per_cm3": 7.63, "volume_Å3_per_atom": 14.97, "magnetic_order": "ferromagnetic", "kind_of_order_is_decided_in_this_method": false, "net_moment_μB_per_formula_unit": 0.44, "dimensions_of_bonding": 3, "is_polar": false, "nearest_neighbours_Å": {"Zn–Zn": 2.51, "Pd–Zn": 2.95, "Sc–Zn": 2.95}, "neighbours": {"Sc": "12 Zn at 2.95 Å and 4 Pd at 3.08 Å", "Pd": "12 Zn at 2.95 Å and 4 Sc at 3.08 Å", "Zn": "6 Zn (3 at 2.51 and 3 at 2.52 Å), 3 Pd at 2.95 Å and 3 Sc at 2.95 Å [icosahedron]"}, "lowest_mixture_of_other_formulas": [{"formula": "PdZn3", "space_group": "I4/mmm", "share_of_atoms": 0.4, "formation_energy_eV_per_atom": -0.376, "structure_is_from": "the Materials Project"}, {"formula": "ScZn3", "space_group": "Pnma", "share_of_atoms": 0.4, "formation_energy_eV_per_atom": -0.359, "structure_is_by_analogy": true}, {"formula": "ScPdZn", "space_group": "Cmcm", "share_of_atoms": 0.2, "formation_energy_eV_per_atom": -0.739, "structure_is_from": "the Materials Project"}], "energy_above_that_mixture_meV_per_atom": 28}, "notes_on_the_results": {"notes": ["The magnetic order is undecided, since the lowest states are too close to rank with confidence. DFT often gives a metal weak moments that the real one lacks, so this one's may not be real."]}, "run_times": {"relaxation_and_ground_state": ["The learned potential PET-MAD, first guess at the structure, which DFT may not use (6 atoms): 9 s on 4 vCPUs (AMD EPYC).", "r²SCAN single point, 10 runs: from 5 s (6 atoms, 7×7×7 k-mesh, light settings) to 31 s (12 atoms, 256 k-points, spin-polarised, light settings) on 4 vCPUs (AMD EPYC), summing to 2.2 min.", "r²SCAN relaxation (6 atoms, 432 k-points, spin-polarised, 4 steps): 16 s on 4 vCPUs (AMD EPYC).", "r²SCAN single point with band energies (6 atoms, 1,024 k-points, bands at 96 k-points, spin-polarised): 36 s on 4 vCPUs (AMD EPYC).", "Together these used 13 vCPU-minutes."]}}